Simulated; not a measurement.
{"material": "amorphous Nb₀.₈Ti₀.₂O₂.₄ on monolayer WS₂", "family": "amorphous insulators on monolayer channels", "design": {"channel": "WS2", "host": "Nb", "guest": "Ti", "share": 0.2, "nitrogen": 0}, "what": "one periodic stack of amorphous Nb₀.₈Ti₀.₂O₂.₄ and monolayer WS₂, with two interfaces", "formula": "Nb24Ti6W12H8O76S24", "method": "A stack is periodic, with one perfect trigonal prismatic sheet of 12 formula units between the two faces of a film of the insulator. The film was melted and quenched alone by the learned potential PET-MAD, with every mass set to 25 u, and four hydrogens on each face, which extra anions balance (two H₂O in an oxide). Restraints kept it within 21 Å, the anions apart, and each hydrogen on an anion near its face. That potential, with D3's dispersion, laid the sheet on the film and set the stack's height. Then r²SCAN+rVV10 relaxed its atoms for up to about eight steps at Γ, and r²SCAN at one other k-point lined up the sheet and the film's middle by the potentials at their atoms. The insulator's edges are medians over 6 cells of the glass alone, which PET-MAD quenched and r²SCAN relaxed. They are from PBE0 with 1/ε∞ of exact exchange, in one snapshot of PET-MAD's zero-point and 300 K vibrations. The sheet is cut from the 2H crystal, as r²SCAN+rVV10 relaxes that. Its edges are the free sheet's in HSE06, each moved as spin–orbit coupling moves r²SCAN's. The code is our DFT code, but for the crystal, the spin–orbit shifts and the glass's ε∞, which are VASP's.", "check_against_measurements": {"summary": "This method failed its check, against 20 barriers for holes by photoemission on MoS₂ and WS₂ of one or more layers. A change of insulator was 1.31 eV off (root mean square), where 0.5 was allowed and predicting no change gives 1.28. The values were 1.0 eV off, and the worst, one each of TiO₂ and ZnO, 2.5 eV. Three changes of channel on silica were 0.95 eV off, against 0.57. Six conduction edges by internal photoemission were from 0.4 eV too low to 1.4 eV too high. These figures are from before hydrogen was tethered to the anions in the melt. The channel's gap, which the barrier for electrons subtracts, is unchecked, as are the density, the permittivity and the bonds.", "properties": {}}, "caveats": ["The barriers rest on the dipoles of the film's faces, which the potential and the assumed amount of hydrogen set, and the standard errors leave that out. The potential feels no long-range field, and nothing keeps a film unpolarised. So a stack's barriers are for the film's middle, between faces whose own can differ by 2 eV. An insulator that is grown on a sheet may meet it quite differently, and its screening of the sheet's gap isn't included.", "A stack has a gap if r²SCAN gives it over 0.3 eV at its one k-point. The others are averaged in, and the mean is unsound if they are the majority.", "By our own rule, a cell is partly crystallised if its cations' strongest Bragg peak is over half a perfect crystal's. Glassy ones have 0.15 to 0.4 of it, and some lie between.", "The hybrid's gaps of these glasses can miss those of real films by about 2 eV either way. Silica's is 9.9 eV against a measured 8.9 (Afanas'ev and Stesmans, 2000).", "The quick quench leaves defects in some films, such as molecules of water, or silicon with under four anions."], "this_stack": {"electron_barrier_ev": -0.194, "hole_barrier_ev": 3.399, "r2scan_gap_at_one_k_point_ev": 1.319}, "mean_of_all_stacks": {"electron_barrier_ev": -0.095, "hole_barrier_ev": 3.3, "percent_with_a_gap": 100.0}, "partly_crystallised": false, "strongest_bragg_peak_of_the_cations": 0.366, "closest_pair_across_without_hydrogen": {"atoms": "S–O", "angstrom": 2.97}, "hydrogens_on_no_anion": 0, "oxygens_with_two_or_more_hydrogens": 1, "quench_ps": 14.4, "structure_from_learned_potential": {"lattice_angstrom": [[10.97, 0.0, 0.0], [-5.485, 9.5, 0.0], [0.0, 0.0, 23.673]], "sites_fractional": [["W", 0.1426, 0.6372, 0.0644], ["S", 0.8093, 0.3047, 0.9982], ["S", 0.8098, 0.3055, 0.1303], ["W", 0.3096, 0.9719, 0.0646], ["S", 0.9767, 0.638, 0.9984], ["S", 0.9762, 0.637, 0.13], ["W", 0.1432, 0.1381, 0.065], ["S", 0.8097, 0.8051, 0.9995], ["S", 0.8102, 0.8046, 0.1304], ["W", 0.3095, 0.4712, 0.0652], ["S", 0.9769, 0.1373, 0.9985], ["S", 0.9766, 0.1386, 0.1308], ["W", 0.4769, 0.8047, 0.0649], ["S", 0.1437, 0.4712, 0.9985], ["S", 0.1413, 0.4701, 0.1301], ["W", 0.4757, 0.3042, 0.0649], ["S", 0.1428, 0.9717, 0.9986], ["S", 0.1429, 0.9712, 0.1306], ["W", 0.6422, 0.6371, 0.0649], ["S", 0.3099, 0.3053, 0.9996], ["S", 0.3097, 0.3049, 0.1313], ["W", 0.8099, 0.9725, 0.0649], ["S", 0.4764, 0.6377, 0.999], ["S", 0.4762, 0.6382, 0.1309], ["W", 0.6431, 0.1379, 0.0646], ["S", 0.3101, 0.8045, 0.9988], ["S", 0.3092, 0.8051, 0.13], ["W", 0.8095, 0.4711, 0.0642], ["S", 0.4764, 0.1385, 0.9987], ["S", 0.4765, 0.1383, 0.1307], ["W", 0.9774, 0.8044, 0.0646], ["S", 0.642, 0.4709, 0.9988], ["S", 0.6425, 0.4706, 0.1303], ["W", 0.9756, 0.3039, 0.0642], ["S", 0.6434, 0.9709, 0.9987], ["S", 0.643, 0.9715, 0.1309], ["Nb", 0.3985, 0.5569, 0.4079], ["O", 0.8684, 0.6257, 0.689], ["Nb", 0.2295, 0.8899, 0.6648], ["O", 0.5346, 0.5423, 0.4595], ["O", 0.3228, 0.6233, 0.3479], ["O", 0.2923, 0.2931, 0.8788], ["O", 0.3229, 0.3762, 0.6629], ["Ti", 0.4329, 0.8669, 0.3762], ["O", 0.2184, 0.0568, 0.665], ["O", 0.9687, 0.4935, 0.5885], ["O", 0.7509, 0.7192, 0.7803], ["O", 0.7788, 0.6041, 0.2433], ["O", 0.3057, 0.8612, 0.4358], ["O", 0.2579, 0.624, 0.2393], ["O", 0.3715, 0.6889, 0.6325], ["O", 0.938, 0.9127, 0.6932], ["O", 0.7532, 0.4632, 0.3409], ["O", 0.5021, 0.3752, 0.5467], ["O", 0.1376, 0.6848, 0.6813], ["O", 0.3185, 0.9001, 0.3247], ["O", 0.1785, 0.8976, 0.7461], ["O", 0.1724, 0.0563, 0.2765], ["Nb", 0.6411, 0.203, 0.4749], ["O", 0.9856, 0.4873, 0.2657], ["O", 0.6375, 0.9511, 0.6266], ["Nb", 0.5105, 0.0115, 0.5917], ["O", 0.7597, 0.7008, 0.3813], ["O", 0.046, 0.4215, 0.7553], ["O", 0.0113, 0.7091, 0.3559], ["Nb", 0.8171, 0.9125, 0.7927], ["O", 0.5826, 0.9065, 0.3286], ["O", 0.5484, 0.54, 0.8514], ["O", 0.0578, 0.8204, 0.6113], ["Nb", 0.1599, 0.4944, 0.299], ["O", 0.1556, 0.3271, 0.2831], ["O", 0.6205, 0.2027, 0.6142], ["Nb", 0.3929, 0.3757, 0.8205], ["O", 0.9343, 0.9909, 0.5868], ["Nb", 0.1464, 0.0535, 0.7404], ["O", 0.0491, 0.9507, 0.3695], ["O", 0.0604, 0.1769, 0.7098], ["O", 0.0576, 0.7688, 0.2531], ["O", 0.7537, 0.9521, 0.4215], ["Nb", 0.6343, 0.896, 0.483], ["O", 0.25, 0.2331, 0.3739], ["O", 0.9211, 0.9065, 0.4761], ["O", 0.2312, 0.4349, 0.4391], ["O", 0.801, 0.6155, 0.5706], ["O", 0.4904, 0.4877, 0.3574], ["Nb", 0.1678, 0.3698, 0.714], ["O", 0.715, 0.7892, 0.6411], ["Nb", 0.1097, 0.1542, 0.3291], ["O", 0.015, 0.0036, 0.8029], ["O", 0.15, 0.6772, 0.7963], ["O", 0.5792, 0.369, 0.8007], ["Ti", 0.7208, 0.5701, 0.8233], ["O", 0.1784, 0.0077, 0.4984], ["O", 0.3024, 0.4529, 0.7734], ["Ti", 0.1981, 0.584, 0.5995], ["O", 0.0156, 0.1992, 0.4906], ["Ti", 0.544, 0.7567, 0.599], ["Nb", 0.3421, 0.3792, 0.586], ["O", 0.972, 0.1753, 0.3755], ["Nb", 0.0134, 0.3204, 0.4349], ["O", 0.5243, 0.5782, 0.5905], ["Ti", 0.6276, 0.5564, 0.5319], ["O", 0.0372, 0.7438, 0.473], ["O", 0.2566, 0.4821, 0.5572], ["Nb", 0.8783, 0.749, 0.6381], ["O", 0.473, 0.8395, 0.5429], ["Nb", 0.98, 0.5444, 0.7334], ["O", 0.5886, 0.312, 0.4289], ["Nb", 0.6436, 0.4947, 0.3978], ["Nb", 0.928, 0.7965, 0.422], ["Nb", 0.8191, 0.314, 0.6169], ["O", 0.3066, 0.9255, 0.5828], ["O", 0.8677, 0.5378, 0.7905], ["Nb", 0.1482, 0.8913, 0.3117], ["Nb", 0.9393, 0.5647, 0.5171], ["O", 0.8062, 0.2291, 0.4268], ["O", 0.7847, 0.5766, 0.4657], ["O", 0.6935, 0.0694, 0.5215], ["O", 0.1547, 0.6828, 0.5406], ["O", 0.9957, 0.4683, 0.471], ["O", 0.6631, 0.7727, 0.5261], ["O", 0.0531, 0.4411, 0.3652], ["O", 0.8593, 0.0228, 0.2994], ["O", 0.5676, 0.028, 0.4143], ["O", 0.7613, 0.3478, 0.5267], ["O", 0.7477, 0.9303, 0.8552], ["O", 0.8347, 0.3791, 0.6886], ["O", 0.1178, 0.4383, 0.6513], ["O", 0.305, 0.201, 0.7695], ["O", 0.2048, 0.2035, 0.5647], ["O", 0.4752, 0.7514, 0.4328], ["Nb", 0.8319, 0.9995, 0.6573], ["O", 0.8761, 0.1846, 0.6253], ["Ti", 0.0471, 0.0657, 0.5268], ["O", 0.471, 0.0822, 0.5135], ["O", 0.8194, 0.637, 0.8882], ["Nb", 0.7492, 0.0669, 0.3577], ["O", 0.4263, 0.9668, 0.6684], ["O", 0.7337, 0.2059, 0.3177], ["O", 0.7709, 0.003, 0.7318], ["Nb", 0.2372, 0.8795, 0.5037], ["Nb", 0.9065, 0.5882, 0.2926], ["H", 0.2563, 0.6987, 0.2184], ["H", 0.8038, 0.9496, 0.2727], ["H", 0.8087, 0.6763, 0.2147], ["H", 0.7325, 0.2903, 0.3294], ["H", 0.2312, 0.6658, 0.792], ["H", 0.7829, 0.6797, 0.9137], ["H", 0.1783, 0.7754, 0.7856], ["H", 0.5894, 0.3085, 0.7741]]}, "structure_after_r2scan": {"lattice_angstrom": [[10.97, 0.0, 0.0], [-5.485, 9.5, 0.0], [0.0, 0.0, 23.673]], "sites_fractional": [["W", 0.1168, 0.6067, 0.0654], ["S", 0.7832, 0.2736, 0.9991], ["S", 0.7833, 0.2742, 0.1318], ["W", 0.2832, 0.9414, 0.0651], ["S", 0.9508, 0.6069, 0.999], ["S", 0.9504, 0.6065, 0.1314], ["W", 0.1163, 0.1071, 0.0658], ["S", 0.783, 0.7744, 0.0001], ["S", 0.7837, 0.7737, 0.1314], ["W", 0.2833, 0.4403, 0.0658], ["S", 0.9498, 0.1071, 0.9992], ["S", 0.95, 0.1078, 0.1322], ["W", 0.4506, 0.774, 0.0655], ["S", 0.1171, 0.4402, 0.9991], ["S", 0.1161, 0.4398, 0.1317], ["W", 0.4495, 0.2736, 0.0656], ["S", 0.1164, 0.941, 0.9989], ["S", 0.1167, 0.9406, 0.1317], ["W", 0.6156, 0.6061, 0.0655], ["S", 0.2827, 0.2733, 0.9999], ["S", 0.2831, 0.2736, 0.1323], ["W", 0.7832, 0.9417, 0.0658], ["S", 0.4495, 0.6067, 0.9991], ["S", 0.4501, 0.6071, 0.1319], ["W", 0.6165, 0.1071, 0.0655], ["S", 0.2838, 0.774, 0.9992], ["S", 0.2833, 0.7754, 0.131], ["W", 0.7833, 0.4406, 0.0652], ["S", 0.4502, 0.1077, 0.999], ["S", 0.4497, 0.107, 0.1318], ["W", 0.951, 0.7736, 0.0653], ["S", 0.6159, 0.44, 0.9989], ["S", 0.6161, 0.4396, 0.1315], ["W", 0.95, 0.2739, 0.0654], ["S", 0.6169, 0.9407, 0.9991], ["S", 0.6163, 0.9408, 0.1322], ["Nb", 0.4101, 0.5664, 0.4077], ["O", 0.8801, 0.634, 0.6869], ["Nb", 0.2393, 0.9033, 0.6663], ["O", 0.5485, 0.5555, 0.46], ["O", 0.3342, 0.6365, 0.35], ["O", 0.2922, 0.3215, 0.8762], ["O", 0.3287, 0.3858, 0.6626], ["Ti", 0.4406, 0.8688, 0.3761], ["O", 0.2237, 0.0674, 0.6651], ["O", 0.9794, 0.5045, 0.5887], ["O", 0.7486, 0.7163, 0.7731], ["O", 0.7767, 0.6015, 0.2443], ["O", 0.3186, 0.8696, 0.4358], ["O", 0.2772, 0.6337, 0.2414], ["O", 0.3853, 0.708, 0.6321], ["O", 0.9477, 0.9195, 0.6943], ["O", 0.7683, 0.475, 0.3427], ["O", 0.5131, 0.3871, 0.5477], ["O", 0.1475, 0.6982, 0.6829], ["O", 0.3261, 0.9005, 0.3236], ["O", 0.1896, 0.9172, 0.7482], ["O", 0.183, 0.0626, 0.2767], ["Nb", 0.6512, 0.211, 0.4742], ["O", 0.9955, 0.4939, 0.265], ["O", 0.6501, 0.9667, 0.6262], ["Nb", 0.5197, 0.0228, 0.5931], ["O", 0.7694, 0.712, 0.3819], ["O", 0.0443, 0.4173, 0.7564], ["O", 0.0183, 0.7161, 0.354], ["Nb", 0.8117, 0.9078, 0.7905], ["O", 0.5933, 0.9147, 0.3298], ["O", 0.5556, 0.5585, 0.8498], ["O", 0.0689, 0.8325, 0.6124], ["Nb", 0.1684, 0.503, 0.298], ["O", 0.1632, 0.3354, 0.2834], ["O", 0.6275, 0.2147, 0.6118], ["Nb", 0.3937, 0.4034, 0.8184], ["O", 0.9463, 0.999, 0.5876], ["Nb", 0.1371, 0.0581, 0.7385], ["O", 0.0629, 0.9593, 0.3694], ["O", 0.0456, 0.1755, 0.702], ["O", 0.0624, 0.7743, 0.252], ["O", 0.7703, 0.9664, 0.4222], ["Nb", 0.6471, 0.9094, 0.4825], ["O", 0.2573, 0.2408, 0.3737], ["O", 0.9327, 0.914, 0.4761], ["O", 0.2438, 0.4432, 0.4399], ["O", 0.813, 0.6275, 0.569], ["O", 0.5008, 0.4954, 0.3582], ["Nb", 0.1754, 0.3716, 0.7165], ["O", 0.7287, 0.8041, 0.6413], ["Nb", 0.1197, 0.1616, 0.3278], ["O", 0.0097, 0.007, 0.802], ["O", 0.1525, 0.6832, 0.7969], ["O", 0.5664, 0.3762, 0.7968], ["Ti", 0.7203, 0.5748, 0.8204], ["O", 0.1898, 0.0144, 0.5], ["O", 0.3101, 0.4899, 0.7718], ["Ti", 0.209, 0.598, 0.6033], ["O", 0.026, 0.2055, 0.4893], ["Ti", 0.5598, 0.7729, 0.599], ["Nb", 0.3511, 0.3909, 0.5861], ["O", 0.9828, 0.1863, 0.3748], ["Nb", 0.0267, 0.3291, 0.4343], ["O", 0.5317, 0.5906, 0.5893], ["Ti", 0.6374, 0.5676, 0.5318], ["O", 0.051, 0.753, 0.4718], ["O", 0.2613, 0.4915, 0.5599], ["Nb", 0.8875, 0.7577, 0.6371], ["O", 0.4856, 0.8528, 0.5424], ["Nb", 0.9869, 0.5457, 0.7334], ["O", 0.5965, 0.3199, 0.4289], ["Nb", 0.6566, 0.5038, 0.3975], ["Nb", 0.9394, 0.8048, 0.4213], ["Nb", 0.8273, 0.3248, 0.6146], ["O", 0.3162, 0.9324, 0.5842], ["O", 0.867, 0.535, 0.7874], ["Nb", 0.1573, 0.8963, 0.3107], ["Nb", 0.9522, 0.5749, 0.5162], ["O", 0.8186, 0.2416, 0.4268], ["O", 0.799, 0.5855, 0.4638], ["O", 0.707, 0.0832, 0.5208], ["O", 0.1656, 0.6935, 0.5413], ["O", 0.0087, 0.4769, 0.4719], ["O", 0.6781, 0.7889, 0.5269], ["O", 0.069, 0.453, 0.3657], ["O", 0.8678, 0.0289, 0.3005], ["O", 0.5807, 0.0355, 0.4157], ["O", 0.7714, 0.3599, 0.5253], ["O", 0.7331, 0.9139, 0.8521], ["O", 0.8415, 0.3855, 0.6866], ["O", 0.1324, 0.4554, 0.6567], ["O", 0.2717, 0.2393, 0.7618], ["O", 0.2157, 0.2156, 0.5632], ["O", 0.4909, 0.7616, 0.4331], ["Nb", 0.8491, 0.0194, 0.6581], ["O", 0.8879, 0.1981, 0.6211], ["Ti", 0.0579, 0.0729, 0.5272], ["O", 0.48, 0.0895, 0.5133], ["O", 0.8274, 0.6538, 0.8823], ["Nb", 0.76, 0.0771, 0.3589], ["O", 0.4376, 0.9846, 0.6698], ["O", 0.7421, 0.215, 0.3193], ["O", 0.7702, 0.0039, 0.7303], ["Nb", 0.2517, 0.8888, 0.5043], ["Nb", 0.9149, 0.5962, 0.2894], ["H", 0.3317, 0.7322, 0.2315], ["H", 0.8123, 0.9587, 0.2727], ["H", 0.7839, 0.6677, 0.2154], ["H", 0.7441, 0.3017, 0.3301], ["H", 0.2336, 0.6702, 0.7953], ["H", 0.7945, 0.6932, 0.9112], ["H", 0.1843, 0.7825, 0.7873], ["H", 0.5724, 0.3095, 0.7722]]}, "definitions": "The barrier for holes is the channel's valence edge less the insulator's, and that for electrons is the insulator's conduction edge less the channel's. By our own rule, the glass's valence edge passes over one filled level for every 20 anions, which in oxides usually puts it 0.2 to 0.7 eV under the highest, and with nitrogen can put it further. Its conduction edge passes over up to as many empty levels that are spread over fewer than ten atoms.", "run_times": ["r²SCAN and HSE06 on the channel in our DFT code, 2 runs (3 to 12 atoms): 22 to 28 s each on 16 vCPUs (AMD EPYC, Intel Xeon).", "melt, quench and vibrations of the glass with PET-MAD, 6 runs (102 atoms): 1,759 to 2,333 s each on 4 vCPUs (AMD EPYC).", "r²SCAN relaxation of the glass in our DFT code, 6 runs (102 atoms): 398 to 823 s each on 16 vCPUs (AMD EPYC).", "levels of the glass in our DFT code, once with HSE06 and twice with dielectric-dependent PBE0, 6 runs (102 atoms): 441 to 710 s each on 16 vCPUs (AMD EPYC).", "melt and quench of the film with PET-MAD, 16 runs (114 atoms): 836 to 2,286 s each on 4 vCPUs (AMD EPYC, Intel Xeon).", "relaxation of the sheet on the film with PET-MAD and D3, 16 runs (150 atoms): 235 to 990 s each on 4 vCPUs (AMD EPYC, Intel Xeon).", "r²SCAN+rVV10 relaxation of the stack in our DFT code, 16 runs (150 atoms): 60 to 110 s each on 16 vCPUs (AMD EPYC)."]}